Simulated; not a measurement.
{"material": "amorphous In₀.₇Sc₀.₃O₁.₂₉N₀.₁₄ on Si", "family": "amorphous insulators on silicon, germanium and other cubic channels", "design": {"channel": "Si", "host": "In", "guest": "Sc", "share": 0.3, "nitrogen": 0.1}, "what": "one periodic stack of amorphous In₀.₇Sc₀.₃O₁.₂₉N₀.₁₄ and Si(001), with two interfaces", "formula": "In37Sc16N9O82Si88", "method": "A stack is periodic, with two abrupt interfaces on Si(001), and has no native oxide, interlayer, hydrogen or fixed charge. The insulator has just enough extra anions to take the electrons of the faces' cut bonds. The insulator was melted and quenched between the faces by the learned potential PET-MAD, with every mass set to 25 u, under restraints that keep the channel whole, its back bonds free of anions, the anions apart and the film unpolarised. Then r²SCAN relaxed it for up to about eight steps at one k-point, with the channel's inner planes held, and lined up the two sides by the potentials at their atoms. The insulator's edges are medians over 6 cells of the glass alone, which PET-MAD quenched and r²SCAN relaxed. They are from PBE0 with 1/ε∞ of exact exchange, in one snapshot of PET-MAD's zero-point and 300 K vibrations. The channel's edges are HSE06's at r²SCAN's lattice, with the valence edge raised as spin–orbit coupling raises r²SCAN's. The code is our DFT code, but for the channel's lattice and spin–orbit shift and the glass's ε∞, which are VASP's.", "check_against_measurements": {"summary": "This method failed its check, against internal photoemission from one group on 12 channels and photoemission from seven groups on silicon. Between channels, a change in the insulator's conduction edge over the channel's valence edge was 0.68 eV off (root mean square), where 0.5 was allowed and predicting no change gives 0.70. A change of insulator was 0.69 eV off for electrons, against 0.64, and 0.87 for holes, against 0.92. Without silica, both were about twice as far off as predicting no change. Against internal photoemission, the conduction edges of insulators other than silica lay 0.5 eV too low on silicon, on average, and 0.5 eV too high on germanium. Barriers for holes were 0.7 eV too high on average, and Al₂O₃'s and HfO₂'s on silicon 0.9 to 2.3 eV too high. Nine of the alloy channels weren't compared, SiGe among them. The channel's gap, which the barrier for electrons subtracts, is unchecked, as are the density, the permittivity and the bonds.", "properties": {}}, "caveats": ["The potential feels no long-range field, and it sets where the ions near the interface end up, and so the interface's dipole. Melting eight pairs again in r²SCAN moved their mean barriers by up to 0.7 eV, and the standard errors leave that out.", "A stack has a gap if r²SCAN gives it over 0.3 eV at its one k-point. The others are averaged in, and the mean is unsound if they are the majority.", "By our own rule, a cell is partly crystallised if its cations' strongest Bragg peak is over half a perfect crystal's. Glassy ones have 0.15 to 0.4 of it, and some lie between.", "The hybrid's gaps of these glasses can miss those of real films by about 2 eV either way. Silica's is 9.9 eV against a measured 8.9 (Afanas'ev and Stesmans, 2000)."], "this_stack": {"electron_barrier_ev": null, "hole_barrier_ev": null, "r2scan_gap_at_one_k_point_ev": 0.035}, "mean_of_all_stacks": {"electron_barrier_ev": null, "hole_barrier_ev": null, "percent_with_a_gap": 20.0}, "partly_crystallised": false, "strongest_bragg_peak_of_the_cations": 0.173, "mean_atom_of_the_channel_faces": {"bonds_to_insulator_anions": 2.0, "bonds_to_insulator_cations": 0.062, "bonds_along_the_face": 0.0, "share_with_under_four_bonds": 0.0}, "largest_force_left_ev_angstrom": 0.062, "quench_ps": 13.8, "structure_from_learned_potential": {"lattice_angstrom": [[10.88, 0.0, 0.0], [0.0, 10.88, 0.0], [0.0, 0.0, 32.984]], "sites_fractional": [["Si", 0.9691, 0.9714, 0.4173], ["Si", 0.2648, 0.2663, 0.4173], ["Si", 0.978, 0.4799, 0.4085], ["Si", 0.2679, 0.7703, 0.4125], ["Si", 0.474, 0.9803, 0.4149], ["Si", 0.7718, 0.2812, 0.4168], ["Si", 0.4682, 0.4829, 0.4137], ["Si", 0.7679, 0.7555, 0.4121], ["Si", 0.1253, 0.3672, 0.3722], ["Si", 0.371, 0.1261, 0.3733], ["Si", 0.119, 0.8768, 0.3736], ["Si", 0.3717, 0.6261, 0.371], ["Si", 0.6212, 0.3758, 0.374], ["Si", 0.8721, 0.1269, 0.3758], ["Si", 0.6202, 0.8711, 0.3744], ["Si", 0.8746, 0.6233, 0.3675], ["Si", 0.9979, 0.2449, 0.3312], ["Si", 0.2471, 0.0007, 0.3314], ["Si", 0.0024, 0.751, 0.3295], ["Si", 0.2457, 0.4986, 0.3307], ["Si", 0.4997, 0.2485, 0.3315], ["Si", 0.7471, 0.0009, 0.3327], ["Si", 0.5001, 0.7492, 0.3304], ["Si", 0.7439, 0.4973, 0.3299], ["Si", 0.125, 0.125, 0.2886], ["Si", 0.375, 0.375, 0.2886], ["Si", 0.125, 0.625, 0.2886], ["Si", 0.375, 0.875, 0.2886], ["Si", 0.625, 0.125, 0.2886], ["Si", 0.875, 0.375, 0.2886], ["Si", 0.625, 0.625, 0.2886], ["Si", 0.875, 0.875, 0.2886], ["Si", 0.0, 0.0, 0.2474], ["Si", 0.25, 0.25, 0.2474], ["Si", 0.0, 0.5, 0.2474], ["Si", 0.25, 0.75, 0.2474], ["Si", 0.5, 0.0, 0.2474], ["Si", 0.75, 0.25, 0.2474], ["Si", 0.5, 0.5, 0.2474], ["Si", 0.75, 0.75, 0.2474], ["Si", 0.125, 0.375, 0.2062], ["Si", 0.375, 0.125, 0.2062], ["Si", 0.125, 0.875, 0.2062], ["Si", 0.375, 0.625, 0.2062], ["Si", 0.625, 0.375, 0.2062], ["Si", 0.875, 0.125, 0.2062], ["Si", 0.625, 0.875, 0.2062], ["Si", 0.875, 0.625, 0.2062], ["Si", 0.0, 0.25, 0.1649], ["Si", 0.25, 0.0, 0.1649], ["Si", 0.0, 0.75, 0.1649], ["Si", 0.25, 0.5, 0.1649], ["Si", 0.5, 0.25, 0.1649], ["Si", 0.75, 0.0, 0.1649], ["Si", 0.5, 0.75, 0.1649], ["Si", 0.75, 0.5, 0.1649], ["Si", 0.125, 0.125, 0.1237], ["Si", 0.375, 0.375, 0.1237], ["Si", 0.125, 0.625, 0.1237], ["Si", 0.375, 0.875, 0.1237], ["Si", 0.625, 0.125, 0.1237], ["Si", 0.875, 0.375, 0.1237], ["Si", 0.625, 0.625, 0.1237], ["Si", 0.875, 0.875, 0.1237], ["Si", 0.0029, 0.9973, 0.0805], ["Si", 0.2557, 0.2474, 0.0832], ["Si", 0.0029, 0.4959, 0.0806], ["Si", 0.2569, 0.7471, 0.0804], ["Si", 0.5006, 0.9978, 0.0806], ["Si", 0.7516, 0.2521, 0.0823], ["Si", 0.4968, 0.5024, 0.0812], ["Si", 0.7576, 0.748, 0.082], ["Si", 0.1382, 0.37, 0.0404], ["Si", 0.3783, 0.1312, 0.0392], ["Si", 0.133, 0.8711, 0.0387], ["Si", 0.3882, 0.6323, 0.0351], ["Si", 0.6234, 0.3765, 0.042], ["Si", 0.8848, 0.1361, 0.0404], ["Si", 0.6395, 0.8774, 0.0408], ["Si", 0.8855, 0.6284, 0.0387], ["Si", 0.037, 0.2274, 0.997], ["Si", 0.2396, 0.0172, 0.9985], ["Si", 0.0382, 0.7259, 0.9937], ["Si", 0.2436, 0.5125, 0.9982], ["Si", 0.528, 0.2356, 0.9962], ["Si", 0.7443, 0.0304, 0.0007], ["Si", 0.5498, 0.7382, 0.994], ["Si", 0.7364, 0.5147, 0.003], ["O", 0.6769, 0.5936, 0.6295], ["O", 0.9499, 0.5061, 0.7896], ["N", 0.4908, 0.2635, 0.9471], ["In", 0.9346, 0.0514, 0.6281], ["In", 0.568, 0.1689, 0.6125], ["O", 0.5222, 0.0315, 0.458], ["Sc", 0.7587, 0.7767, 0.6456], ["O", 0.8742, 0.9102, 0.6688], ["O", 0.7374, 0.7632, 0.5491], ["In", 0.7936, 0.5773, 0.5748], ["O", 0.0201, 0.5626, 0.4482], ["O", 0.9932, 0.2438, 0.6303], ["O", 0.6785, 0.5031, 0.8211], ["O", 0.6384, 0.6175, 0.9855], ["O", 0.6329, 0.7615, 0.8272], ["O", 0.5678, 0.0661, 0.5531], ["O", 0.2948, 0.7793, 0.8564], ["In", 0.0243, 0.6828, 0.7774], ["In", 0.8136, 0.288, 0.7397], ["O", 0.1981, 0.5908, 0.7861], ["In", 0.9841, 0.9679, 0.9378], ["Sc", 0.1876, 0.8718, 0.6877], ["O", 0.8958, 0.4294, 0.5898], ["O", 0.8044, 0.8206, 0.77], ["O", 0.0419, 0.0115, 0.8791], ["O", 0.4978, 0.2697, 0.8382], ["In", 0.2765, 0.601, 0.5718], ["N", 0.0145, 0.78, 0.9461], ["Sc", 0.8086, 0.3182, 0.627], ["In", 0.1169, 0.4098, 0.7812], ["In", 0.8995, 0.9418, 0.7324], ["In", 0.947, 0.1371, 0.84], ["O", 0.564, 0.9795, 0.7944], ["Sc", 0.9899, 0.6764, 0.6707], ["N", 0.8027, 0.9966, 0.9547], ["Sc", 0.8093, 0.8518, 0.8313], ["Sc", 0.6601, 0.6217, 0.867], ["O", 0.0155, 0.2785, 0.74], ["O", 0.3074, 0.7385, 0.7031], ["Sc", 0.5981, 0.1503, 0.4933], ["Sc", 0.1401, 0.1365, 0.7633], ["O", 0.7909, 0.4368, 0.9661], ["O", 0.0174, 0.0005, 0.462], ["In", 0.0551, 0.3409, 0.6803], ["Sc", 0.1155, 0.6189, 0.4965], ["In", 0.2933, 0.1118, 0.6521], ["O", 0.6047, 0.8668, 0.627], ["In", 0.4091, 0.1006, 0.9212], ["O", 0.0459, 0.4943, 0.9031], ["O", 0.0209, 0.2383, 0.5356], ["O", 0.8156, 0.6743, 0.6928], ["O", 0.7867, 0.1037, 0.7235], ["In", 0.6229, 0.1211, 0.8334], ["O", 0.1329, 0.6097, 0.9889], ["O", 0.0415, 0.7907, 0.7243], ["In", 0.5868, 0.6479, 0.5037], ["In", 0.4602, 0.7903, 0.6633], ["O", 0.7791, 0.7757, 0.8878], ["O", 0.2701, 0.2922, 0.7707], ["O", 0.4651, 0.2611, 0.5117], ["In", 0.3706, 0.1302, 0.5439], ["Sc", 0.5694, 0.3864, 0.7932], ["O", 0.7507, 0.2716, 0.8003], ["O", 0.3748, 0.1964, 0.601], ["O", 0.627, 0.3511, 0.6092], ["O", 0.453, 0.5373, 0.5431], ["O", 0.4147, 0.7929, 0.7809], ["O", 0.9984, 0.7712, 0.8353], ["O", 0.4848, 0.1744, 0.6713], ["In", 0.6674, 0.9123, 0.9194], ["In", 0.5205, 0.5042, 0.6042], ["O", 0.2087, 0.4802, 0.5204], ["O", 0.6246, 0.1197, 0.9933], ["O", 0.2374, 0.0182, 0.725], ["O", 0.9437, 0.6239, 0.5222], ["O", 0.0955, 0.2478, 0.8198], ["In", 0.6111, 0.799, 0.7611], ["O", 0.4838, 0.8017, 0.5201], ["O", 0.5014, 0.5472, 0.458], ["In", 0.332, 0.5935, 0.84], ["N", 0.8636, 0.3985, 0.4318], ["O", 0.79, 0.0272, 0.8436], ["O", 0.2275, 0.7234, 0.4584], ["O", 0.2649, 0.2048, 0.8959], ["O", 0.1871, 0.4669, 0.6098], ["O", 0.1202, 0.0142, 0.6457], ["O", 0.9908, 0.9573, 0.5752], ["In", 0.9446, 0.7898, 0.5543], ["O", 0.3596, 0.4796, 0.7084], ["O", 0.7128, 0.5131, 0.5209], ["Sc", 0.1705, 0.3652, 0.9135], ["In", 0.3008, 0.8453, 0.5042], ["Sc", 0.8939, 0.3938, 0.9205], ["In", 0.1541, 0.905, 0.8421], ["In", 0.1043, 0.1151, 0.5008], ["O", 0.5379, 0.8054, 0.9509], ["O", 0.2114, 0.2045, 0.4577], ["N", 0.2375, 0.0041, 0.534], ["O", 0.758, 0.1375, 0.6229], ["O", 0.3323, 0.923, 0.6392], ["O", 0.6341, 0.3872, 0.7333], ["N", 0.533, 0.0049, 0.8823], ["O", 0.0818, 0.5269, 0.6906], ["Sc", 0.3817, 0.3019, 0.7181], ["In", 0.3021, 0.2365, 0.8342], ["O", 0.1339, 0.7521, 0.6429], ["O", 0.4788, 0.1764, 0.7533], ["N", 0.3947, 0.6357, 0.624], ["O", 0.368, 0.8766, 0.4291], ["O", 0.7318, 0.6796, 0.4538], ["Sc", 0.8355, 0.4206, 0.8307], ["In", 0.254, 0.572, 0.6636], ["O", 0.8367, 0.3851, 0.6838], ["O", 0.2866, 0.4251, 0.8668], ["O", 0.0022, 0.0254, 0.782], ["O", 0.8205, 0.5333, 0.8827], ["O", 0.715, 0.2217, 0.4577], ["In", 0.4441, 0.4106, 0.9118], ["In", 0.0713, 0.3592, 0.5767], ["In", 0.3776, 0.4227, 0.4949], ["O", 0.3078, 0.9813, 0.9572], ["O", 0.8991, 0.7061, 0.612], ["In", 0.594, 0.8794, 0.565], ["O", 0.8645, 0.8647, 0.4246], ["O", 0.49, 0.5729, 0.8847], ["O", 0.8744, 0.2863, 0.8727], ["O", 0.5576, 0.6636, 0.7171], ["In", 0.6898, 0.5308, 0.6952], ["O", 0.2825, 0.4491, 0.9546], ["In", 0.4672, 0.8656, 0.8416], ["In", 0.1792, 0.8956, 0.5937], ["Sc", 0.8382, 0.5381, 0.4771], ["O", 0.2664, 0.0418, 0.8109], ["In", 0.9574, 0.6712, 0.8975], ["O", 0.5307, 0.9169, 0.713], ["In", 0.3938, 0.9875, 0.761], ["Sc", 0.3827, 0.6243, 0.747], ["N", 0.3622, 0.3805, 0.4315], ["O", 0.2295, 0.2569, 0.6868], ["In", 0.6031, 0.0942, 0.7129], ["N", 0.1713, 0.7484, 0.546], ["O", 0.4397, 0.5166, 0.7933], ["O", 0.0241, 0.2898, 0.9519], ["O", 0.1092, 0.0946, 0.9831]]}, "structure_after_r2scan": {"lattice_angstrom": [[10.88, 0.0, 0.0], [0.0, 10.88, 0.0], [0.0, 0.0, 32.984]], "sites_fractional": [["Si", 0.9692, 0.9716, 0.4167], ["Si", 0.2663, 0.2662, 0.4181], ["Si", 0.9761, 0.4813, 0.4086], ["Si", 0.267, 0.7722, 0.413], ["Si", 0.4743, 0.9807, 0.4153], ["Si", 0.7696, 0.2808, 0.417], ["Si", 0.4685, 0.485, 0.414], ["Si", 0.7683, 0.7554, 0.4124], ["Si", 0.1253, 0.368, 0.373], ["Si", 0.3718, 0.1263, 0.3735], ["Si", 0.1191, 0.8771, 0.3733], ["Si", 0.3701, 0.6273, 0.3712], ["Si", 0.6203, 0.377, 0.3741], ["Si", 0.8713, 0.1272, 0.3757], ["Si", 0.6203, 0.8708, 0.3747], ["Si", 0.8736, 0.6238, 0.3672], ["Si", 0.9981, 0.2456, 0.3315], ["Si", 0.2478, 0.0009, 0.3315], ["Si", 0.0021, 0.7509, 0.3296], ["Si", 0.2456, 0.4981, 0.331], ["Si", 0.4997, 0.2491, 0.3317], ["Si", 0.7473, 0.0004, 0.3328], ["Si", 0.4997, 0.7493, 0.3306], ["Si", 0.7438, 0.4969, 0.3299], ["Si", 0.125, 0.125, 0.2886], ["Si", 0.375, 0.375, 0.2886], ["Si", 0.125, 0.625, 0.2886], ["Si", 0.375, 0.875, 0.2886], ["Si", 0.625, 0.125, 0.2886], ["Si", 0.875, 0.375, 0.2886], ["Si", 0.625, 0.625, 0.2886], ["Si", 0.875, 0.875, 0.2886], ["Si", 0.0, 0.0, 0.2474], ["Si", 0.25, 0.25, 0.2474], ["Si", 0.0, 0.5, 0.2474], ["Si", 0.25, 0.75, 0.2474], ["Si", 0.5, 0.0, 0.2474], ["Si", 0.75, 0.25, 0.2474], ["Si", 0.5, 0.5, 0.2474], ["Si", 0.75, 0.75, 0.2474], ["Si", 0.125, 0.375, 0.2062], ["Si", 0.375, 0.125, 0.2062], ["Si", 0.125, 0.875, 0.2062], ["Si", 0.375, 0.625, 0.2062], ["Si", 0.625, 0.375, 0.2062], ["Si", 0.875, 0.125, 0.2062], ["Si", 0.625, 0.875, 0.2062], ["Si", 0.875, 0.625, 0.2062], ["Si", 0.0, 0.25, 0.1649], ["Si", 0.25, 0.0, 0.1649], ["Si", 0.0, 0.75, 0.1649], ["Si", 0.25, 0.5, 0.1649], ["Si", 0.5, 0.25, 0.1649], ["Si", 0.75, 0.0, 0.1649], ["Si", 0.5, 0.75, 0.1649], ["Si", 0.75, 0.5, 0.1649], ["Si", 0.125, 0.125, 0.1237], ["Si", 0.375, 0.375, 0.1237], ["Si", 0.125, 0.625, 0.1237], ["Si", 0.375, 0.875, 0.1237], ["Si", 0.625, 0.125, 0.1237], ["Si", 0.875, 0.375, 0.1237], ["Si", 0.625, 0.625, 0.1237], ["Si", 0.875, 0.875, 0.1237], ["Si", 0.002, 0.9982, 0.0811], ["Si", 0.255, 0.2474, 0.0834], ["Si", 0.0021, 0.4962, 0.0811], ["Si", 0.2559, 0.7464, 0.0808], ["Si", 0.5003, 0.9975, 0.081], ["Si", 0.75, 0.2525, 0.0828], ["Si", 0.4961, 0.5023, 0.0816], ["Si", 0.7569, 0.748, 0.0822], ["Si", 0.1367, 0.3702, 0.0411], ["Si", 0.3768, 0.1301, 0.0397], ["Si", 0.1291, 0.8692, 0.0395], ["Si", 0.3869, 0.6321, 0.0354], ["Si", 0.6208, 0.375, 0.0422], ["Si", 0.8822, 0.1364, 0.0412], ["Si", 0.6383, 0.8777, 0.0412], ["Si", 0.8839, 0.6272, 0.039], ["Si", 0.0342, 0.2273, 0.9987], ["Si", 0.2357, 0.0149, 0.0004], ["Si", 0.035, 0.7231, 0.9949], ["Si", 0.2416, 0.5118, 0.9993], ["Si", 0.5249, 0.2334, 0.997], ["Si", 0.7424, 0.0298, 0.0017], ["Si", 0.5466, 0.738, 0.9954], ["Si", 0.7332, 0.5149, 0.0043], ["O", 0.6688, 0.5891, 0.6304], ["O", 0.9392, 0.4988, 0.7901], ["N", 0.4847, 0.2593, 0.9479], ["In", 0.9236, 0.0469, 0.6298], ["In", 0.5569, 0.1654, 0.6136], ["O", 0.5215, 0.0325, 0.4585], ["Sc", 0.7487, 0.773, 0.6463], ["O", 0.8651, 0.9038, 0.6698], ["O", 0.7267, 0.7598, 0.5488], ["In", 0.7851, 0.5743, 0.5752], ["O", 0.016, 0.5637, 0.4485], ["O", 0.9823, 0.2399, 0.631], ["O", 0.6679, 0.4984, 0.8226], ["O", 0.6362, 0.6183, 0.9868], ["O", 0.6224, 0.7578, 0.8285], ["O", 0.5624, 0.0657, 0.5535], ["O", 0.2853, 0.7758, 0.8565], ["In", 0.0143, 0.6766, 0.7785], ["In", 0.8039, 0.2836, 0.7414], ["O", 0.1883, 0.5849, 0.7864], ["In", 0.9815, 0.9647, 0.9405], ["Sc", 0.1769, 0.8701, 0.689], ["O", 0.8846, 0.4254, 0.5908], ["O", 0.7923, 0.8171, 0.771], ["O", 0.0359, 0.0051, 0.8811], ["O", 0.4883, 0.2675, 0.8404], ["In", 0.2706, 0.6014, 0.5717], ["N", 0.0083, 0.7768, 0.9474], ["Sc", 0.7968, 0.3151, 0.6283], ["In", 0.1066, 0.4036, 0.7828], ["In", 0.8898, 0.9367, 0.7339], ["In", 0.9391, 0.1312, 0.8437], ["O", 0.553, 0.9781, 0.796], ["Sc", 0.9809, 0.6752, 0.6714], ["N", 0.7994, 0.9958, 0.9553], ["Sc", 0.8002, 0.8473, 0.8327], ["Sc", 0.6513, 0.6181, 0.8685], ["O", 0.0057, 0.2707, 0.7413], ["O", 0.2952, 0.7342, 0.7035], ["Sc", 0.5983, 0.1508, 0.4941], ["Sc", 0.1286, 0.1294, 0.7661], ["O", 0.7851, 0.4374, 0.9667], ["O", 0.0169, 0.0013, 0.4615], ["In", 0.0421, 0.3369, 0.6821], ["Sc", 0.1106, 0.6187, 0.4965], ["In", 0.2834, 0.1106, 0.6523], ["O", 0.5945, 0.8615, 0.6276], ["In", 0.4018, 0.0962, 0.9232], ["O", 0.0386, 0.4912, 0.9046], ["O", 0.0163, 0.244, 0.5341], ["O", 0.8071, 0.671, 0.6935], ["O", 0.7783, 0.0994, 0.7246], ["In", 0.6141, 0.1181, 0.8355], ["O", 0.131, 0.6083, 0.9894], ["O", 0.0321, 0.7877, 0.7253], ["In", 0.5852, 0.6509, 0.5046], ["In", 0.4498, 0.7877, 0.6648], ["O", 0.7707, 0.7718, 0.8889], ["O", 0.2579, 0.2853, 0.7713], ["O", 0.4648, 0.2623, 0.5116], ["In", 0.3661, 0.1319, 0.5424], ["Sc", 0.559, 0.3824, 0.7943], ["O", 0.7368, 0.2669, 0.8018], ["O", 0.3653, 0.1922, 0.6005], ["O", 0.6159, 0.3471, 0.6104], ["O", 0.4507, 0.5386, 0.544], ["O", 0.4045, 0.7902, 0.7814], ["O", 0.987, 0.7643, 0.8364], ["O", 0.4728, 0.1717, 0.6721], ["In", 0.6627, 0.9108, 0.921], ["In", 0.5114, 0.5014, 0.6057], ["O", 0.2103, 0.4851, 0.5189], ["O", 0.6218, 0.1178, 0.9939], ["O", 0.2286, 0.0195, 0.7256], ["O", 0.9388, 0.6197, 0.5231], ["O", 0.085, 0.2423, 0.8217], ["In", 0.5996, 0.7971, 0.7621], ["O", 0.4737, 0.8009, 0.521], ["O", 0.502, 0.55, 0.4581], ["In", 0.3231, 0.5894, 0.8413], ["N", 0.862, 0.3983, 0.4309], ["O", 0.7807, 0.0227, 0.8453], ["O", 0.2235, 0.7261, 0.4587], ["O", 0.259, 0.2031, 0.8977], ["O", 0.1776, 0.4682, 0.6086], ["O", 0.1098, 0.0137, 0.6474], ["O", 0.9799, 0.9551, 0.5763], ["In", 0.9409, 0.7855, 0.5553], ["O", 0.3531, 0.4771, 0.7093], ["O", 0.708, 0.5107, 0.5205], ["Sc", 0.1639, 0.3635, 0.9156], ["In", 0.292, 0.8469, 0.5055], ["Sc", 0.8871, 0.391, 0.9218], ["In", 0.1423, 0.8998, 0.842], ["In", 0.0999, 0.1176, 0.5005], ["O", 0.5325, 0.8046, 0.9521], ["O", 0.2155, 0.2046, 0.4591], ["N", 0.23, 0.0063, 0.5351], ["O", 0.7467, 0.134, 0.6253], ["O", 0.3227, 0.921, 0.6401], ["O", 0.6276, 0.3861, 0.7348], ["N", 0.5258, 0.0017, 0.8838], ["O", 0.0723, 0.5242, 0.6906], ["Sc", 0.3685, 0.2984, 0.719], ["In", 0.2925, 0.2327, 0.8359], ["O", 0.1223, 0.7537, 0.6433], ["O", 0.4711, 0.1773, 0.7541], ["N", 0.385, 0.6327, 0.625], ["O", 0.3671, 0.8783, 0.429], ["O", 0.7326, 0.6798, 0.4541], ["Sc", 0.8249, 0.4154, 0.832], ["In", 0.245, 0.5659, 0.6642], ["O", 0.8287, 0.381, 0.685], ["O", 0.2768, 0.421, 0.8675], ["O", 0.9953, 0.0145, 0.7852], ["O", 0.8134, 0.5296, 0.8831], ["O", 0.7147, 0.2213, 0.4582], ["In", 0.4372, 0.4037, 0.9117], ["In", 0.0599, 0.3536, 0.5793], ["In", 0.3789, 0.4254, 0.4949], ["O", 0.3, 0.9767, 0.9584], ["O", 0.8893, 0.7033, 0.6124], ["In", 0.585, 0.8784, 0.5657], ["O", 0.8656, 0.8642, 0.4243], ["O", 0.4817, 0.5675, 0.8852], ["O", 0.8642, 0.2819, 0.874], ["O", 0.5475, 0.6627, 0.7173], ["In", 0.6807, 0.5292, 0.6967], ["O", 0.2789, 0.4474, 0.9555], ["In", 0.4575, 0.8632, 0.8432], ["In", 0.1694, 0.8967, 0.5948], ["Sc", 0.8342, 0.5348, 0.4776], ["O", 0.2571, 0.0395, 0.812], ["In", 0.9495, 0.6682, 0.8989], ["O", 0.5194, 0.9161, 0.714], ["In", 0.3847, 0.9877, 0.7623], ["Sc", 0.3709, 0.6222, 0.7483], ["N", 0.3643, 0.3809, 0.4313], ["O", 0.221, 0.2617, 0.6846], ["In", 0.5941, 0.0927, 0.7134], ["N", 0.1627, 0.7498, 0.5469], ["O", 0.4297, 0.5136, 0.7939], ["O", 0.0187, 0.2886, 0.9533], ["O", 0.1055, 0.0941, 0.9852]]}, "definitions": "The barrier for holes is the channel's valence edge less the insulator's, and that for electrons is the insulator's conduction edge less the channel's. By our own rule, the glass's valence edge passes over one filled level for every 20 anions, which in oxides usually puts it 0.2 to 0.7 eV under the highest, and with nitrogen can put it further. Its conduction edge passes over up to as many empty levels that are spread over fewer than ten atoms.", "notes_on_the_results": {"why_null": "Most of this design's stacks have no gap, so charge can cross their interfaces and pin the line-up. The mean barriers are left null, as are those of each stack with no gap."}, "run_times": ["r²SCAN and HSE06 on the channel's crystal in our DFT code (8 atoms): 26 s on 16 vCPUs (Intel Xeon).", "melt, quench and vibrations of the glass with PET-MAD, 6 runs (114 atoms): 2,376 to 3,893 s each on 4 vCPUs (AMD EPYC).", "r²SCAN relaxation of the glass in our DFT code, 6 runs (114 atoms): 214 to 729 s each on 16 vCPUs (AMD EPYC, Intel Xeon).", "levels of the glass in our DFT code, once with HSE06 and twice with dielectric-dependent PBE0, 6 runs (114 atoms): 359 to 646 s each on 16 vCPUs (AMD EPYC).", "melt and quench of the insulator on the channel with PET-MAD, 10 runs (232 atoms): 570 to 1,318 s each on 16 vCPUs (AMD EPYC, Intel Xeon).", "r²SCAN relaxation of the stack in our DFT code, 10 runs (232 atoms): 145 to 749 s each on 16 vCPUs (AMD EPYC, Intel Xeon)."]}